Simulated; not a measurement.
{"material": "amorphous Fe₄₁Co₃₈P₂₁", "nominal_atomic_percent": {"Co": 38.0, "Fe": 41.0, "P": 21.0}, "how_its_cells_were_made": "The learned potential PET-OMat-S 1.0 cooled 4 melts of about 100 atoms (starting temperature 1500 to 1600 K) at 17 K/ps, with its pressure corrected to DFT's, to 45% of their starting temperature, and then to 300 K in a few ps. VASP, in r²SCAN at one k-point, with collinear spin from a ferromagnetic start, then relaxed each glass's atoms and volume at 0 K. So fast a quench leaves more disorder than a real glass has, and the composition may really crystallise or unmix.", "cell": "Number 1 of 4. One cell's values scatter about the glass's.", "atoms_in_the_cell": {"Co": 37, "Fe": 40, "P": 21}, "structure": {"method": "A learned potential's quench, relaxed in r²SCAN by VASP.", "cubic_cell_side_angstrom": 10.369, "positions_angstrom": {"Co": [[4.26, 4.87, 7.95], [5.19, 0.87, 0.5], [9.12, 4.09, 4.25], [6.71, 7.43, 4.08], [1.68, 7.59, 0.82], [1.82, 6.7, 3.17], [2.73, 9.03, 3.45], [10.33, 2.77, 7.7], [2.85, 3.88, 9.75], [8.09, 6.92, 8.59], [3.84, 4.79, 3.61], [0.22, 4.31, 9.84], [2.65, 3.16, 5.32], [7.38, 9.76, 1.04], [9.3, 0.77, 2.63], [5.24, 4.82, 0.13], [6.43, 3.58, 8.4], [1.29, 0.46, 8.64], [4.1, 2.95, 1.43], [9.6, 6.5, 0.36], [3.89, 0.62, 2.54], [7.3, 0.61, 6.53], [7.69, 5.19, 2.07], [9.66, 0.12, 0.03], [6.82, 3.19, 5.83], [0.63, 2.16, 3.8], [1.51, 3.17, 1.34], [6.6, 2.95, 0.66], [4.2, 7.2, 4.08], [9.82, 6.05, 2.83], [5.47, 6.35, 2.16], [4.0, 0.58, 8.8], [3.31, 8.39, 6.22], [9.41, 8.02, 4.43], [7.33, 8.47, 6.26], [2.74, 8.71, 8.77], [2.94, 5.78, 5.63]], "Fe": [[3.47, 9.43, 0.8], [7.82, 9.72, 3.79], [4.88, 2.56, 3.99], [9.36, 0.53, 7.98], [5.2, 9.74, 4.52], [0.4, 5.82, 5.18], [8.92, 4.68, 6.74], [8.03, 7.61, 2.22], [7.6, 9.27, 8.56], [1.34, 4.42, 3.46], [8.97, 1.71, 5.0], [1.92, 6.08, 9.44], [2.64, 2.44, 7.85], [8.02, 4.75, 10.07], [3.11, 5.31, 1.36], [4.75, 1.75, 6.45], [10.17, 8.88, 2.02], [4.19, 6.96, 10.12], [6.62, 1.11, 8.9], [6.23, 5.0, 4.32], [1.42, 0.55, 2.18], [5.47, 7.59, 8.01], [0.11, 8.33, 8.99], [7.56, 2.75, 3.16], [1.27, 7.04, 7.19], [0.93, 1.24, 6.13], [5.3, 9.82, 7.17], [0.39, 10.03, 4.2], [6.69, 7.1, 0.21], [0.81, 9.29, 6.66], [5.47, 9.23, 9.76], [8.71, 2.47, 9.6], [9.36, 7.27, 6.66], [6.23, 0.9, 2.5], [9.46, 3.55, 1.73], [5.5, 8.83, 2.15], [2.91, 0.68, 4.81], [2.7, 1.41, 0.18], [6.82, 5.86, 6.5], [1.59, 4.59, 7.39]], "P": [[10.08, 5.92, 8.49], [9.11, 9.8, 5.93], [3.55, 7.49, 1.97], [4.65, 4.12, 5.89], [6.24, 5.69, 8.77], [8.11, 2.51, 7.46], [0.57, 2.2, 9.83], [8.37, 6.08, 4.69], [0.89, 5.38, 1.3], [2.86, 0.05, 7.02], [4.73, 2.67, 9.52], [2.74, 2.46, 3.12], [8.68, 8.4, 0.04], [5.34, 7.73, 5.8], [6.55, 1.32, 4.68], [5.7, 4.09, 2.33], [0.43, 3.5, 5.62], [8.06, 1.47, 1.03], [3.34, 6.78, 7.79], [1.52, 7.85, 4.98], [1.35, 9.64, 0.15]]}}, "density": {"method": "The volume that VASP's r²SCAN gave after the learned potential's quench.", "known_error": "Against 31 measured amorphous metals it was 3% high on average, and its root-mean-square error in a change was 9%.", "g_per_cm3": 7.54}}